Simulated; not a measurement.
{"formula": "K3P", "space_group": "P6_3/mmc", "property": "infrared spectrum", "method": {"name": "r²SCAN+rVV10, from the harmonic vibrations at Γ and the Born charges, with the response to a field in r²SCAN", "program": "dft", "known_error": "In our tests of r²SCAN on 200 measured infrared and Raman lines of 41 crystals, half of the frequencies were within 1.6% and nine in ten within 7%, soft ones worst, but no intensity was compared with a measurement."}, "notes": ["Only a few kinds of bond are examined in naming a mode's motion, so it may also stretch others.", "The lines are at their harmonic, transverse frequencies. Stability away from Γ wasn't calculated. Intensities are areas, averaged over directions and for a mole of the formula as it's written. A relative one has the largest as 100, and is null where symmetry forbids the line. Brackets give the direction of the field that is absorbed. Only the main shares of the kinetic energy are given."], "caution": "The crystal's structure or ground state is in some doubt; see the notes after the results.", "values": {"infrared_active_lines": 4, "strongest_line_cm-1": 173, "its_intensity_km_per_mol": 342, "total_intensity_km_per_mol": 833, "highest_polar_longitudinal_frequency_cm-1": 210, "lines": [{"frequency_cm-1": 62, "symmetry": "E2g", "relative_intensity": null, "raman_active": true, "kinetic_energy": "K 62%, P 38%"}, {"frequency_cm-1": 63, "symmetry": "E2u", "relative_intensity": null, "raman_active": false, "kinetic_energy": "K 100%"}, {"frequency_cm-1": 65, "symmetry": "A2u (∥ c)", "relative_intensity": 13, "raman_active": false, "kinetic_energy": "K 89%"}, {"frequency_cm-1": 66, "symmetry": "B1g", "relative_intensity": null, "raman_active": false, "kinetic_energy": "K 96%"}, {"frequency_cm-1": 97, "symmetry": "E1g", "relative_intensity": null, "raman_active": true, "kinetic_energy": "K 100%"}, {"frequency_cm-1": 102, "symmetry": "B1g", "relative_intensity": null, "raman_active": false, "kinetic_energy": "K 100%"}, {"frequency_cm-1": 108, "symmetry": "E1u (⊥ c)", "relative_intensity": 53, "raman_active": false, "kinetic_energy": "K 71%, P 29%"}, {"frequency_cm-1": 111, "symmetry": "E2g", "relative_intensity": null, "raman_active": true, "kinetic_energy": "K 89%"}, {"frequency_cm-1": 143, "symmetry": "A1g", "relative_intensity": null, "raman_active": true, "kinetic_energy": "K 100%"}, {"frequency_cm-1": 150, "symmetry": "B2u", "relative_intensity": null, "raman_active": false, "kinetic_energy": "K 100%"}, {"frequency_cm-1": 152, "symmetry": "A2u (∥ c)", "relative_intensity": 77, "raman_active": false, "kinetic_energy": "P 68%, K 32%", "motion": "stretches K–P"}, {"frequency_cm-1": 173, "symmetry": "E1u (⊥ c)", "relative_intensity": 100, "raman_active": false, "kinetic_energy": "P 50%, K 50%", "motion": "stretches K–P"}, {"frequency_cm-1": 175, "symmetry": "E2g", "relative_intensity": null, "raman_active": true, "kinetic_energy": "P 51%, K 49%", "motion": "stretches K–P"}, {"frequency_cm-1": 180, "symmetry": "B1g", "relative_intensity": null, "raman_active": false, "kinetic_energy": "P 96%", "motion": "stretches K–P"}]}, "structure": {"cell": {"a": 5.636, "c": 9.96}, "sites": [["K", "2b", 0, 0, 0.25], ["K", "4f", "1/3", "2/3", 0.5814], ["P", "2c", "1/3", "2/3", 0.25]], "relaxed_in": "r²SCAN+rVV10", "starting_structure": "a calculated one from the Materials Project"}, "ground_state": {"method": "r²SCAN+rVV10", "program": "dft", "energy_above_hull_meV_per_atom": 0, "magnetic_order": "none"}, "notes_on_the_results": {"notes": ["By symmetry, the optical modes are A1g + E1g + 3E2g, seen in Raman spectra alone; 2A2u + 2E1u, seen in infrared spectra alone; and 3B1g + B2u + E2u, seen in neither.", "The Born charges, as means over directions and each element's atoms, are 0.88 for K and −2.64 for P.", "The remaining notes are on the crystal's structure and ground state.", "At its size, the gap in r²SCAN+rVV10 is typically 20 to 40% too narrow, by our tests, and can be under half the real one."]}, "run_times": {"this_property": ["r²SCAN+rVV10 finite-difference Γ-point phonons with their ground state (8 atoms, 196 k-points): 29 s on 16 vCPUs (AMD EPYC).", "r²SCAN DFPT permittivity and Born charges with their ground state (8 atoms, 196 k-points, 405-point k-mesh for the density and further k-points of its own for the field's response): 39 s on 16 vCPUs (AMD EPYC).", "Together these used 18 vCPU-minutes."]}}